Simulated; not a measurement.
{"formula": "Ba2As6O11", "space_group": "P1", "property": "surface energy and band edges", "of": {"face": "(0 0 1)", "terminations": ["half a plane of O, with As at 0.24 Å beneath it as cut", "half a plane of O, with As at 1.46 Å beneath it as cut"]}, "method": {"name": "r²SCAN on a slab", "program": "dft"}, "notes": ["The cut leaves half of one plane on each side, and a face that ends in a whole plane can have very different values.", "The cut breaks 2.7 As–O (1.83 Å) and 1.3 Ba–O (3.06 Å) bonds per nm², for the two new faces together.", "The slab's two sides differ, so its energy and stress are their means, and any pair of numbers is in the order of the terminations.", "The slab is bare and stoichiometric. A learned potential (PET-OMat) chose its cut and starting positions, from which r²SCAN relaxed it, with its middle held.", "The remaining notes are on the crystal's structure and ground state.", "The gap in r²SCAN is typically 20 to 30% too narrow, by our tests."], "caution": "Some of these results are doubtful; see the notes after them.", "structure": {"cell": {"a": 5.278, "b": 7.129, "c": 9.105, "alpha": 71.04, "beta": 86.42, "gamma": 82.83}, "sites": [["Ba", "1a", 0, 0, 0], ["Ba", "1a", 0.4692, 0.6168, 0.8624], ["As", "1a", 0.0404, 0.897, 0.5439], ["As", "1a", 0.4887, 0.7026, 0.3467], ["As", "1a", 0.499, 0.1804, 0.2658], ["As", "1a", 0.507, 0.166, 0.7059], ["As", "1a", 0.969, 0.4379, 0.1805], ["As", "1a", 0.9818, 0.4286, 0.6164], ["O", "1a", 0.1142, 0.9579, 0.7], ["O", "1a", 0.2365, 0.71, 0.2395], ["O", "1a", 0.2379, 0.2655, 0.1332], ["O", "1a", 0.2361, 0.3325, 0.7545], ["O", "1a", 0.3532, 0.7672, 0.5164], ["O", "1a", 0.5249, 0.9853, 0.881], ["O", "1a", 0.597, 0.9484, 0.2354], ["O", "1a", 0.7231, 0.3052, 0.1222], ["O", "1a", 0.7378, 0.3207, 0.753], ["O", "1a", 0.9052, 0.6612, 0.6535], ["O", "1a", 0.964, 0.62, 0.0066]], "relaxed_in": "r²SCAN", "starting_structure": "a calculated one from the Alexandria database", "slab": {"atoms": 114, "thickness_A": 25.8, "surface_cell": {"a": 7.13, "b": 10.56, "gamma": 97.2}}}, "values": {"mean_surface_energy_J_per_m2": null, "ionisation_energy_eV": null, "electron_affinity_eV": null}, "ground_state": {"method": "r²SCAN", "program": "dft", "energy_above_hull_meV_per_atom": 0, "magnetic_order": "none"}, "notes_on_the_results": {"notes": ["More than 3.5 Å below the face, neighbouring atoms move 0.6 Å against each other as the slab relaxes, so it may no longer be a piece of this crystal. So its figures are unreliable, and none is given as a value."], "on_the_method": {"known_error": "None applies, since it gives no value."}}, "run_times": {"this_property": ["The learned potential PET-OMat, first guess at the structure, which DFT may not use (19 atoms): 15 s on 4 vCPUs (AMD EPYC).", "The learned potential PET-OMat, screening and relaxations of candidate slabs, 5 runs (at most 128 atoms): from 2.8 min (1 face) to 17 min (15 faces) on 16 vCPUs, summing to 36 min.", "r²SCAN single point, 15 runs: from 14 s (38 atoms, 18 k-points) to 12 min (114 atoms, 48 k-points, cell with vacuum) on 16 vCPUs, summing to 41 min.", "r²SCAN single point, 4 runs (19 atoms): from 24 s to 40 s (both of those: 48 k-points) on 4 vCPUs, summing to 1.9 min.", "r²SCAN relaxation in a fixed cell, 3 runs (6 k-points, cell with vacuum): from 43 s (57 atoms, 9 steps) to 5.1 min (114 atoms, 13 steps) on 16 vCPUs (AMD EPYC), summing to 7.4 min.", "r²SCAN single point with band energies (114 atoms, 6 k-points, bands at 17 k-points, cell with vacuum): 3.8 min on 16 vCPUs (AMD EPYC).", "r²SCAN single point with band energies, 2 runs (19 atoms, bands at 1 k-point): 18 s (18 k-points) and 20 s (24 k-points) on 4 vCPUs (AMD EPYC).", "HSE06 single point with band energies (19 atoms, 18 k-points, bands at 3 k-points): 28 s on 16 vCPUs (AMD EPYC).", "Together these used 24 vCPU-hours.", "These runs were for 6 cuts of its faces together."]}}